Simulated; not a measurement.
{"material": "amorphous SiO₂/largely crystalline HfO₂ with an oxide layer of 75% Po and 25% Ga", "family": "dipole layers between amorphous silica and largely crystalline hafnia", "design": {"dopant": "Po", "codopant": "Ga", "share": 25}, "added_cations_1e14_per_cm2": {"Ga": 1.81, "Po": 5.44}, "method": "Learned potentials made this structure. NEP89 quenched the two films, and PET-MAD relaxed them, and then, with every mass set to 25 u, melted the middle of the stack at 5000 K, held it at 3200 K for 4.5 ps, cooled it to 1400 K in 9 ps and then to 100 K, and relaxed it. r²SCAN at 500 eV (PAW, Γ point, dipole correction) then relaxed it for up to 12 steps, towards 0.12 eV/Å. Atoms tagged 0 stayed where the potentials put them, and those tagged 2 moved as one body. The undoped stacks' and crystalline oxides' values were calculated beforehand in the DFT code, with the same PAW files. A threshold shift is the vacuum step of a blank, which is the same stack with a layer of HfO₂, less this stack's.", "check_against_measurements": "This method missed its check: for six elements, differences between mean shifts were 0.32 V off, where 0.25 was allowed and predicting no change gives 0.44. That supports a large change's direction, and not its size. The other quantities are unchecked. No measured shift was compared for Ga. No measured shift was compared for Po.", "limits": "There is no silicon channel, gate metal or fixed charge, and the layer was put at the interface by hand. The potentials have no explicit long-range electrostatics. PET-MAD's energies favour large dipoles more than r²SCAN's do, so it probably exaggerates differences between layers. The slab's free faces can set its gap. The melt's height is fixed by an assumed volume for each oxide, which the added thickness mostly repeats.", "note": "This is one small glass. Its step scatters from glass to glass by 0.6 to 1.2 V, depending on the layer, so only the mean of many is a prediction. A state's shares are as the DFT code divides it among the atoms, and another division would give other shares.", "zero_of_the_shifts": "The blank only adds HfO₂ to HfO₂, which should shift nothing, yet its vacuum step lies 0.26 ± 0.05 V from that of the stack with no layer, for an unknown cause. So the zero of these shifts is unsure by about that much, and those from the blank were mostly more negative than the measured ones.", "threshold_shift_of_all_cells_V": {"mean": -0.705, "standard_error": 0.066, "cells": 123, "mean_from_the_stack_with_no_layer": -0.446}, "r2SCAN": {"vacuum_step_hafnia_less_silica_eV": -1.265, "slab_gap_eV": 3.364, "highest_filled_state_shares": {"O": 0.87, "Si": 0.0, "Hf": 0.04, "Po": 0.09, "Ga": 0.0}, "lowest_empty_state_shares": {"O": 0.47, "Si": 0.02, "Hf": 0.03, "Po": 0.48, "Ga": 0.0}, "threshold_shift_V": 0.163, "largest_force_left_eV_per_angstrom": 0.179, "dopants": {"Ga": {"effective_coordination_number": 4.31, "oxygen_bond_angstrom": 1.886, "share_of_its_oxygens_on_Si": 0.22, "share_of_its_oxygens_on_Hf": 0.67}, "Po": {"effective_coordination_number": 3.88, "oxygen_bond_angstrom": 2.089, "share_of_its_oxygens_on_Si": 0.18, "share_of_its_oxygens_on_Hf": 0.68}}, "Si_O_Si_bridges": 43, "oxygens_on_one_Si": 10, "O_O_bonds": 0}, "structure_from_the_learned_potentials": {"cell_angstrom": [10.5, 10.5, 29.0], "elements": "O Si O Si O O Si Si O Si O Si O O O O Si O O O O Si Si O O O Si O O O O O Si O O O O Si O O O O Si O O Si Si Si O O O Si O O Si O O O O O O Si Si O O O O O Si Si Si Si O O O O O Hf O Hf O Hf O O O O Hf O O O Hf O O O Hf Hf O O O O O Hf O O O Hf O O O O O Hf Hf Hf Hf Hf Hf O O Hf O O O O Hf Hf O Hf O O Hf O Hf O O O O Hf Hf Hf O O O O O O O O O Po O Po Po O O O Ga Po Po O O O O O Po Ga O", "tags": "11000111100000111010100001100110101010001001010000001100100111111111110012121112111122121221121111122122122212211212212221221212222211112212121111111111111111111111111", "positions_angstrom": [[10.064, 9.492, 14.004], [7.328, 3.819, 10.582], [5.775, 4.204, 5.379], [0.482, 7.724, 6.022], [7.397, 4.171, 7.389], [2.81, 3.738, 9.822], [7.372, 10.392, 11.279], [8.61, 9.262, 14.777], [1.184, 5.022, 11.559], [7.151, 4.893, 5.942], [1.87, 5.605, 8.257], [2.647, 4.184, 8.268], [4.549, 8.046, 6.28], [10.038, 4.964, 7.253], [7.048, 2.668, 9.485], [7.442, 5.206, 9.778], [6.476, 6.478, 9.605], [0.224, 9.252, 5.478], [7.501, 7.73, 9.627], [6.677, 8.81, 7.393], [9.108, 8.991, 16.311], [1.114, 0.074, 5.93], [10.056, 5.0, 5.622], [2.691, 8.866, 8.183], [0.391, 0.531, 7.298], [2.265, 2.832, 12.278], [2.489, 4.123, 11.372], [0.072, 7.45, 7.598], [1.223, 1.496, 5.149], [10.243, 6.132, 9.789], [5.592, 4.886, 16.235], [8.544, 4.627, 5.118], [2.373, 8.686, 9.787], [0.797, 4.043, 5.142], [3.771, 0.778, 11.955], [3.434, 2.932, 5.433], [7.003, 10.288, 9.688], [5.918, 7.465, 6.911], [4.088, 4.281, 7.532], [10.306, 6.548, 5.14], [2.072, 7.19, 10.341], [8.363, 1.619, 7.483], [0.286, 5.98, 8.278], [8.986, 9.941, 11.383], [2.669, 10.062, 5.984], [2.331, 1.26, 12.555], [9.507, 0.617, 8.106], [7.537, 9.067, 8.738], [5.611, 6.534, 8.203], [2.092, 7.518, 5.97], [8.942, 9.605, 8.21], [4.738, 3.371, 6.336], [8.623, 3.648, 11.566], [9.952, 1.066, 9.63], [7.131, 2.637, 7.873], [1.788, 3.089, 7.395], [0.985, 0.583, 11.904], [5.706, 2.26, 7.106], [6.842, 6.506, 5.974], [5.704, 5.674, 13.511], [0.946, 9.447, 10.036], [10.447, 0.001, 10.779], [5.246, 5.31, 12.015], [5.496, 6.468, 10.902], [3.685, 4.962, 12.068], [6.042, 9.665, 11.936], [7.341, 1.358, 11.979], [3.686, 9.119, 10.658], [4.397, 9.755, 11.999], [0.762, 6.49, 11.033], [1.808, 2.898, 5.758], [3.081, 8.616, 6.618], [8.221, 5.683, 15.72], [1.938, 8.964, 23.878], [7.844, 0.179, 14.677], [5.438, 8.962, 23.874], [7.424, 0.09, 17.97], [0.228, 6.791, 19.791], [8.751, 2.232, 16.016], [3.689, 2.564, 23.44], [1.944, 7.978, 19.927], [3.738, 1.264, 19.774], [3.439, 7.982, 18.018], [7.352, 4.992, 18.457], [3.691, 4.034, 22.049], [7.19, 4.033, 22.058], [5.489, 4.162, 18.41], [1.947, 6.521, 23.823], [3.882, 3.016, 17.124], [0.188, 4.037, 22.062], [7.188, 2.56, 23.445], [5.115, 0.052, 15.919], [5.472, 0.142, 20.216], [8.938, 6.52, 23.83], [3.655, 6.682, 19.712], [0.07, 1.502, 19.711], [5.4, 7.668, 16.14], [8.981, 7.966, 20.083], [1.838, 5.425, 20.147], [1.942, 3.712, 23.87], [7.192, 1.308, 21.859], [6.883, 1.202, 16.224], [3.697, 6.562, 21.864], [0.181, 1.311, 21.864], [7.856, 7.601, 17.929], [5.441, 5.151, 22.346], [0.186, 9.282, 22.064], [7.191, 6.56, 21.868], [10.126, 2.183, 13.603], [3.687, 9.282, 22.058], [8.936, 3.711, 23.878], [9.459, 6.86, 16.649], [6.583, 6.535, 15.087], [3.69, 7.813, 23.451], [1.89, 9.359, 18.365], [0.188, 7.816, 23.458], [8.938, 5.152, 22.354], [1.848, 0.171, 20.185], [5.44, 1.268, 23.81], [7.188, 7.812, 23.454], [3.687, 1.307, 21.858], [8.934, 0.147, 20.148], [7.19, 9.28, 22.06], [5.44, 6.518, 23.824], [8.997, 9.313, 18.5], [0.187, 2.564, 23.448], [5.224, 2.662, 19.783], [5.439, 10.396, 22.341], [0.19, 6.563, 21.872], [8.936, 8.963, 23.882], [1.937, 10.399, 22.347], [5.436, 3.71, 23.871], [7.302, 6.658, 19.715], [7.736, 8.003, 14.314], [2.151, 2.532, 19.314], [9.058, 5.403, 20.299], [1.937, 1.272, 23.815], [8.937, 10.4, 22.348], [7.03, 1.422, 19.6], [1.941, 5.153, 22.348], [0.162, 0.2, 18.154], [8.934, 1.269, 23.821], [6.604, 2.456, 17.785], [5.484, 5.367, 20.22], [2.134, 9.388, 15.952], [1.303, 3.082, 15.982], [8.664, 2.608, 19.843], [3.778, 5.271, 18.333], [10.209, 5.611, 18.063], [1.825, 3.982, 17.9], [10.454, 3.072, 18.362], [8.172, 2.636, 13.326], [4.367, 3.653, 15.241], [3.886, 9.148, 13.428], [0.396, 6.878, 15.256], [0.192, 8.098, 18.103], [9.005, 4.18, 18.855], [5.225, 8.953, 17.688], [0.115, 1.493, 15.537], [2.404, 1.005, 14.173], [5.534, 7.714, 19.489], [0.223, 7.365, 12.266], [6.038, 3.948, 11.58], [5.91, 2.431, 14.866], [1.167, 8.232, 14.031], [3.542, 10.171, 14.995], [3.543, 0.069, 18.196]]}, "structure_after_r2SCAN": {"cell_angstrom": [10.5, 10.5, 29.0], "elements": "O Si O Si O O Si Si O Si O Si O O O O Si O O O O Si Si O O O Si O O O O O Si O O O O Si O O O O Si O O Si Si Si O O O Si O O Si O O O O O O Si Si O O O O O Si Si Si Si O O O O O Hf O Hf O Hf O O O O Hf O O O Hf O O O Hf Hf O O O O O Hf O O O Hf O O O O O Hf Hf Hf Hf Hf Hf O O Hf O O O O Hf Hf O Hf O O Hf O Hf O O O O Hf Hf Hf O O O O O O O O O Po O Po Po O O O Ga Po Po O O O O O Po Ga O", "tags": "11000111100000111010100001100110101010001001010000001100100111111111110012121112111122121221121111122122122212211212212221221212222211112212121111111111111111111111111", "positions_angstrom": [[9.779, 9.148, 13.911], [7.252, 3.832, 10.552], [5.775, 4.204, 5.379], [0.482, 7.724, 6.022], [7.397, 4.171, 7.389], [2.8, 3.708, 9.812], [7.288, 10.399, 11.28], [8.372, 8.804, 14.72], [1.093, 4.941, 11.507], [7.151, 4.893, 5.942], [1.87, 5.605, 8.257], [2.647, 4.184, 8.268], [4.549, 8.046, 6.28], [10.038, 4.964, 7.253], [7.057, 2.652, 9.478], [7.396, 5.219, 9.771], [6.445, 6.496, 9.612], [0.224, 9.252, 5.478], [7.476, 7.743, 9.646], [6.677, 8.81, 7.393], [8.946, 8.618, 16.221], [1.114, 0.074, 5.93], [10.056, 5.0, 5.622], [2.691, 8.866, 8.183], [0.391, 0.531, 7.298], [2.239, 2.776, 12.251], [2.425, 4.085, 11.344], [0.072, 7.45, 7.598], [1.223, 1.496, 5.149], [10.136, 6.031, 9.733], [5.114, 4.409, 16.035], [8.544, 4.627, 5.118], [2.291, 8.641, 9.758], [0.797, 4.043, 5.142], [3.697, 0.696, 11.858], [3.434, 2.932, 5.433], [6.972, 10.294, 9.673], [5.918, 7.465, 6.911], [4.088, 4.281, 7.532], [10.306, 6.548, 5.14], [1.916, 7.168, 10.348], [8.363, 1.619, 7.483], [0.286, 5.98, 8.278], [8.91, 9.966, 11.371], [2.669, 10.062, 5.984], [2.292, 1.193, 12.5], [9.507, 0.617, 8.106], [7.537, 9.067, 8.738], [5.611, 6.534, 8.203], [2.092, 7.518, 5.97], [8.942, 9.605, 8.21], [4.738, 3.371, 6.336], [8.484, 3.671, 11.603], [9.94, 1.072, 9.633], [7.131, 2.637, 7.873], [1.788, 3.089, 7.395], [0.908, 0.519, 11.955], [5.706, 2.26, 7.106], [6.842, 6.506, 5.974], [5.652, 5.552, 13.443], [0.891, 9.443, 10.036], [10.379, -0.014, 10.78], [5.147, 5.277, 11.957], [5.426, 6.461, 10.881], [3.578, 4.964, 12.057], [5.958, 9.606, 11.883], [7.193, 1.332, 12.042], [3.643, 9.026, 10.574], [4.315, 9.667, 11.912], [0.611, 6.395, 10.983], [1.808, 2.898, 5.758], [3.081, 8.616, 6.618], [7.969, 4.977, 15.56], [1.429, 8.377, 23.612], [7.409, -0.434, 14.596], [4.929, 8.375, 23.608], [6.943, -0.466, 17.717], [-0.276, 6.247, 19.556], [8.309, 1.845, 15.715], [3.18, 1.978, 23.175], [1.476, 7.388, 19.76], [3.217, 0.777, 19.53], [2.969, 7.524, 17.809], [6.848, 4.458, 18.191], [3.182, 3.447, 21.784], [6.681, 3.446, 21.793], [4.987, 3.61, 18.163], [1.438, 5.934, 23.557], [3.48, 2.469, 16.899], [-0.321, 3.45, 21.796], [6.679, 1.973, 23.179], [4.725, -0.319, 15.856], [4.954, -0.408, 19.92], [8.429, 5.933, 23.564], [3.241, 6.2, 19.453], [-0.427, 0.998, 19.484], [5.023, 7.343, 15.962], [8.447, 7.402, 19.8], [1.293, 4.81, 19.834], [1.433, 3.126, 23.604], [6.683, 0.721, 21.593], [6.481, 0.747, 15.97], [3.188, 5.976, 21.598], [-0.328, 0.724, 21.598], [7.429, 7.012, 17.548], [4.932, 4.565, 22.081], [-0.323, 8.696, 21.799], [6.682, 5.974, 21.602], [9.774, 2.028, 13.477], [3.178, 8.695, 21.792], [8.427, 3.125, 23.612], [9.122, 6.384, 16.312], [6.275, 6.011, 15.234], [3.181, 7.227, 23.185], [1.404, 8.833, 18.25], [-0.321, 7.229, 23.192], [8.429, 4.566, 22.088], [1.373, -0.413, 19.96], [4.931, 0.682, 23.544], [6.68, 7.226, 23.189], [3.178, 0.721, 21.593], [8.426, -0.398, 19.902], [6.682, 8.693, 21.794], [4.931, 5.931, 23.558], [8.534, 8.791, 18.254], [-0.322, 1.978, 23.182], [4.727, 2.125, 19.534], [4.93, 9.809, 22.075], [-0.319, 5.976, 21.607], [8.427, 8.377, 23.616], [1.428, 9.813, 22.081], [4.927, 3.124, 23.605], [6.817, 6.116, 19.437], [7.741, 7.333, 14.509], [1.593, 2.015, 19.171], [8.566, 4.836, 20.008], [1.428, 0.686, 23.549], [8.428, 9.813, 22.082], [6.554, 0.862, 19.371], [1.432, 4.566, 22.082], [-0.298, -0.314, 17.98], [8.426, 0.683, 23.556], [6.214, 1.948, 17.595], [4.984, 4.826, 19.945], [1.768, 9.092, 15.641], [0.803, 2.906, 15.746], [8.177, 2.072, 19.618], [3.28, 4.788, 18.071], [9.831, 5.07, 17.794], [1.27, 3.604, 17.839], [9.939, 2.526, 18.068], [7.887, 2.737, 13.322], [3.888, 3.106, 15.058], [3.689, 9.014, 13.263], [0.206, 6.506, 15.084], [-0.241, 7.556, 17.936], [8.481, 3.617, 18.553], [4.736, 8.582, 17.525], [-0.272, 1.292, 15.341], [2.42, 0.99, 14.132], [5.097, 7.209, 19.243], [-0.082, 7.2, 12.162], [5.888, 3.907, 11.457], [5.539, 2.035, 14.65], [0.907, 7.932, 13.914], [3.235, 9.902, 14.839], [3.003, -0.399, 17.946]]}, "run_times": ["melt and quench of 2 cells with the learned potential PET-MAD, 64 runs (167 atoms): 2,151 to 11,276 s each on 4 vCPUs (AMD EPYC, Intel Xeon).", "r²SCAN relaxation, 127 runs (167 atoms): 520 to 3,984 s each on 16 vCPUs (AMD EPYC, Intel Xeon).", "HSE06 single point, 4 runs (167 atoms): 663 to 1,108 s each on 16 vCPUs (AMD EPYC, Intel Xeon)."]}